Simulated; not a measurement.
{"formula": "HfZr2Sb2", "space_group": "P4/mbm", "property": "optical response and colour of a metal", "method": {"name": "r²SCAN", "program": "dft", "known_error": "In our tests on 21 metals, its reflectance near 633 nm missed the measured one by 4 percentage points in the median, but by 19 to 28 in copper, TiN and AuAl₂, and in an earlier test by 38 in VN."}, "notes": ["The spectrum is that of independent particles, without local fields or spin–orbit coupling. The free electrons' damping isn't calculated, but taken as 0.1 eV. The transitions between bands are smeared by 0.1 eV, and their lifetimes, which would smooth peaks and dips, are left out.", "A reflectance is a flat surface's at normal incidence, and the colour is that of its mirror reflection in daylight. They and ε are means over polarisations. The film is free-standing and has that mean ε, and the sunlight is AM1.5G. The sphere is far smaller than the wavelength, and a value for a range is a mean over photon energy.", "The lowest plasmon is taken as the first energy at which ε₁ rises through zero with an ε₂ under 2, or under 5 if that zero is sharp. The strongest peak of energy loss can lie far higher. Over 8 eV ε₁ often grazes zero, so the plasmon can be many eV wide, and another zero could have counted. Its energy hasn't been tested against measurement."], "structure": {"cell": {"a": 7.682, "c": 3.81}, "sites": [["Hf", "2a", 0, 0, 0], ["Zr", "4h", 0.1533, 0.6533, 0.5], ["Sb", "4g", 0.3539, 0.8539, 0]], "relaxed_in": "r²SCAN", "starting_structure": "a calculated one from the Alexandria database"}, "values": {"unscreened_plasma_energy_of_free_electrons_eV": 2.44, "least_unscreened_plasma_energy_over_polarisations_eV": 2.39, "polarisation_of_plasmon_and_onset": "none, as they are those of the mean ε", "lowest_plasmon_eV": 17.48, "interband_onset_eV": null, "reflectance_percent": {"450 nm": 46, "550 nm": 47, "633 nm": 52, "650 nm": 52}, "permittivity_at_633_nm": {"ε1": 1.1, "ε2": 19}, "interband_ε2": {"0.5 eV": 54, "0.75 eV": 46, "1 eV": 36, "1.25 eV": 32, "1.5 eV": 26, "2 eV": 18, "3 eV": 13, "5 eV": 12}, "colour_CIELAB": {"L*": 75, "a*": 2, "b*": 2, "C*": 3}, "sunlight_absorbed_by_an_opaque_piece_percent": 46, "daylight_through_a_10_nm_film_percent": 27, "width_of_hyperbolic_range_eV": 0.0, "absorption_of_a_small_sphere_in_water_um2_per_um3": {"400 to 700 nm": 15, "700 to 1350 nm": 5.0}, "mean_interband_ε2_from_800_to_2500_nm": 38}, "ground_state": {"method": "r²SCAN", "program": "dft", "energy_above_hull_meV_per_atom": 69, "magnetic_order": "none"}, "notes_on_the_results": {"notes": ["The free electrons' plasma energy is 2.44 eV (2.5 across c and 2.4 along c). The mean ε₁ first rises through zero at 0.29 eV, but with an ε₂ of 78 that is too damped to count as a plasmon. The lowest zero that is sharp, or has little loss, is the plasmon at 17.48 eV.", "Up to 8 eV, the mean ε₂ of the transitions between bands has a local peak of 13 at 5.9 eV. It is already over 1 at 0.3 eV, the lowest energy that is looked at, so no onset is given. A clear window, in which it stays under 1 just above the plasmon, is looked for only where the plasmon lies under 5 eV.", "The absorption of a small sphere of it in water has no strong, clear peak between 0.5 and 5 eV, but rises to 36 μm² per μm³ by 5 eV. The sphere's plasmon needs ε₁ near −3.5 and a small ε₂.", "From 2.60 eV to 3.04 eV, ε₁ is negative for one polarisation and positive for another, and that is the widest of several such stretches. But to count as hyperbolic it has to be larger in size than ε₂ in both, and no such range is 0.05 eV wide. Within that stretch it comes nearest at 2.68 eV, where ε is 3.1 + 15i across c and −0.57 + 14i along c."]}, "run_times": {"this_property": ["r²SCAN single point with independent-particle optics (10 atoms, 252 k-points, 63-point k-mesh for the optics, 176 bands, k·p interpolation between the k-points): 95 s on 4 vCPUs (AMD EPYC)."]}}